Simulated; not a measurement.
{"formula": "Y3(SeO3)4F", "space_group": "P6_3", "property": "spin–orbit splittings at the band edges", "method": {"name": "r²SCAN with spin–orbit coupling", "program": "dft", "known_error": "In our tests on 11 semiconductors with no atom heavier than tellurium, r²SCAN's split-off energies were typically 5% under the measured ones (in Carrier and Wei, arXiv:cond-mat/0403409), while its gaps are usually too narrow, and its spin splittings have had only one test against measurement (Sakano et al., arXiv:1205.3005)."}, "notes": ["The bands, and so the gap, were made self-consistent with spin–orbit coupling, with no atom moved.", "Coordinates of k are in the reciprocal axes of the conventional cell.", "The remaining notes are on the crystal's structure and ground state.", "The gap in r²SCAN is typically 20 to 30% too narrow, by our tests."], "values": {"r²SCAN_gap_without_the_coupling_eV": 5.23, "r²SCAN_gap_with_the_coupling_eV": 5.2, "valence_top_at": "near k = (0.08, 0.33, 0)", "conduction_bottom_at": "near k = (0.04, 0, 0)", "valence_spin_splitting_meV": 6, "valence_spin_splitting_coefficient_α_eV_Å": "under 0.05", "conduction_spin_splitting_meV": 6, "conduction_spin_splitting_coefficient_α_eV_Å": 0.09}, "structure": {"cell": {"a": 10.061, "c": 7.198}, "sites": [["Y", "6c", 0.0704, 0.5249, 0], ["Se", "2b", "1/3", "2/3", 0.594], ["Se", "6c", 0.1371, 0.3013, 0.277], ["O", "6c", 0.0879, 0.4423, 0.2959], ["O", "6c", 0.0834, 0.7229, 0.435], ["O", "6c", 0.1315, 0.769, 0.071], ["O", "6c", 0.1607, 0.5454, 0.6988], ["F", "2b", "1/3", "2/3", 0.0298]], "relaxed_in": "r²SCAN", "starting_structure": "a guess, made by putting other elements into another crystal's structure, and relaxing or resizing it with learned potentials"}, "ground_state": {"method": "r²SCAN", "program": "dft", "energy_above_hull_meV_per_atom": 0, "magnetic_order": "none"}, "notes_on_the_results": {"notes": ["Without the coupling, neither edge is a threefold level that lies clear of the other bands, so no split-off energy is given.", "Spins at the valence edge: the band's two branches lie 5.7 meV apart. The edge lies 0.104 Å⁻¹ from M, where time reversal makes them meet, and 2.0 meV higher than the band there. Near M they have no splitting that is linear in k, or one with a coefficient under 0.05 eV Å. The fit gives about 0.036, which is too small to be resolved here.", "Spins at the conduction edge: the band's two branches lie 5.7 meV apart. The edge lies 0.030 Å⁻¹ from Γ, where time reversal makes them meet, and under 1 meV lower than the band there. Near Γ they part by 2αk, with a linear coefficient α of 0.09 eV Å across [0 0 1] and 0.05 along it. The spins circle round the point at right angles to k, in Rashba's pattern. Their component along any one axis makes up at most 45% of their squared length, with each direction of k weighted by its splitting squared. Rashba's pattern makes up 90% of the spins' squared length, with the same weights."]}, "run_times": {"this_property": ["r²SCAN+SOC single point with band energies (40 atoms, 36 k-points, with a search for the band edges over many further k-points): 2.9 min on 16 vCPUs (AMD EPYC)."]}}